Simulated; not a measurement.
{"formula": "CsNaCeO3", "space_group": "P2_1/m", "property": "effective masses", "method": {"name": "r²SCAN without spin–orbit coupling or phonons, as the bare bands' conductivity masses, averaged over each edge's carriers at 300 K", "program": "The DFT code and BoltzTraP2 26.3.1"}, "notes": ["A carrier's mass is the harmonic mean over directions.", "The distance to the next band is the least at one k-point, among the states within 0.1 eV of the edge.", "A density-of-states mass gives the effective density of states at 300 K, and can lie under the conductivity mass where a band isn't parabolic.", "Values are capped at 50 mₑ. A heavier mass is only rough, and the interpolation's noise can make it far too light.", "Coordinates of k are in the reciprocal axes of the conventional cell.", "The remaining notes are on the crystal's structure and ground state.", "The gap in r²SCAN is typically 20 to 30% too narrow, by our tests."], "caution": "Some of these results are doubtful; see the notes after them.", "structure": {"cell": {"a": 7.28, "b": 3.672, "c": 9.654, "beta": 108.87}, "sites": [["Cs", "2e", 0.1346, 0.25, 0.1886], ["Na", "2e", 0.8403, 0.25, 0.451], ["Ce", "2e", 0.3742, 0.25, 0.8329], ["O", "2e", 0.0894, 0.25, 0.6737], ["O", "2e", 0.5498, 0.25, 0.2716], ["O", "2e", 0.6718, 0.25, 0.0209]], "relaxed_in": "r²SCAN", "starting_structure": "a calculated one from the Alexandria database"}, "values": {"electron_mass_mₑ": "over 50", "electron_masses_by_direction_mₑ": {"along b": 18, "along a": "over 50", "normal to the ab plane": "over 50"}, "electron_density_of_states_mass_mₑ": 21, "effective_density_of_conduction_states_at_300_K_per_cm3": 2.3e+21, "conduction_bottom_at": "zone-boundary point k = (0.5, 0, 0)", "distance_to_the_next_conduction_band_eV": 0.02, "hole_mass_mₑ": 4.6, "hole_masses_by_direction_mₑ": {"at 9° from the normal to the bc plane": 2.2, "along b": 8.9, "at 9° from c": 10}, "hole_density_of_states_mass_mₑ": 7.2, "effective_density_of_valence_states_at_300_K_per_cm3": 4.9e+20, "valence_top_at": "near k = (0, 0.11, 0.5)", "distance_to_the_next_valence_band_eV": 0.06}, "ground_state": {"method": "r²SCAN", "program": "dft", "energy_above_hull_meV_per_atom": 60, "magnetic_order": "none"}, "notes_on_the_results": {"notes": ["Electrons, whose edge lies at the zone-boundary point k = (0.5, 0, 0): 17.8 mₑ along b, 410 along a and 3300 normal to the ab plane, with a harmonic mean of 51. Their density-of-states mass, with all bands and valleys, is 20.6 mₑ. At the edge's own wavevector, the next band lies 0.08 eV higher. Among the states within 0.1 eV of the edge, that vertical distance falls to about 0.02 eV.", "The conduction band may be cerium's 4f, which r²SCAN misplaces."], "on_the_method": {"known_error": "We have no test on bands as narrow as its electrons' and holes', whose masses depend strongly on the functional, and whose real carriers often hop as small polarons."}}, "run_times": {"this_property": ["r²SCAN single point with band energies, 5 runs (12 atoms, 36 k-points): from 6 s (bands at 70 k-points) to 20 s (bands at 320 k-points) on 16 vCPUs (Intel Xeon), summing to 72 s.", "BoltzTraP2, band interpolation and Boltzmann transport (12 atoms, 18 bands, 483 irreducible k-points): 15 s on 4 vCPUs (Intel Xeon).", "Together these used 20 vCPU-minutes."]}}